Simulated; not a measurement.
{"material": "amorphous Al₀.₉Si₀.₁O₁.₃₃N₀.₁₅ on 4H-SiC", "family": "amorphous insulators on GaN and silicon carbide", "design": {"channel": "4H-SiC", "host": "Al", "guest": "Si", "share": 0.1, "nitrogen": 0.1}, "what": "one periodic stack of amorphous Al₀.₉Si₀.₁O₁.₃₃N₀.₁₅ and 4H-SiC(0001), with two interfaces", "formula": "Al42C120H24N8O73Si125", "method": "Quenched from the melt with the learned potential PET-MAD, and partly relaxed in r²SCAN with the channel's inner planes held. The barriers use this stack's line-up, HSE06 edges for the channel, and dielectric-dependent PBE0 edges for the vibrating glass. The channel is two mirrored halves, whose backs are capped with hydrogen and face each other across a gap.", "check_against_measurements": {"summary": "Barriers for holes were compared with 18 photoemission values from three groups, mostly of simple oxides on GaN. A change of insulator within one group's values was 0.63 eV off, against 1.03 eV for predicting no change, but among the metal oxides alone it was hardly better than predicting no change. Barriers for electrons failed the same check (1.6 eV off, no better than no change), and oxynitrides, the interface's own dipole and the other properties are unchecked.", "properties": {"barrier for holes": {"bar": "missed, with an error in a change of 0.63 eV, where 0.5 was allowed and predicting no change gives 1.03", "least_change_taken_as_resolved": "0.65 eV"}}, "failed": {"barrier for electrons": "an error in a change of 1.63 eV, against a bar of 0.50 and 1.60 for predicting no change"}}, "caveats": ["The hybrid's gaps of these glasses can miss those of real films by about 2 eV either way. Silica's is 9.9 eV against a measured 8.9 (Afanas'ev and Stesmans, 2000), and MgO's barriers on GaN are 2.3 eV for holes and 0.1 for electrons, against a measured 1.2 and 2.8 (Supardan and colleagues, 2019)."], "caution": "Some of these results are doubtful; see the notes after them.", "against_photoemission": "This very pair wasn't compared. In the check's Al₂O₃ on 4H-SiC, the insulator's conduction edge over the channel's valence edge is 0.82 eV below one group's measured value, and the barrier for holes is 0.71 eV above one group's measured value. Nitrogen moves the valence edge, and this design may miss by another amount.", "quench_ps": 13.8, "barriers_ev": {"electrons": 0.762, "holes": 2.682}, "r2scan_gap_at_one_k_point_ev": 2.975, "largest_force_left_ev_angstrom": 0.086, "structure_from_learned_potential": {"lattice_angstrom": [[9.228, 5.328, 0.0], [-9.228, 5.328, 0.0], [0.0, 0.0, 44.567]], "sites_fractional": [["Si", 0.9997, 0.5033, 0.6146], ["Si", 0.1669, 0.8418, 0.6143], ["Si", 0.9988, 0.0058, 0.6146], ["Si", 0.1613, 0.3375, 0.6155], ["Si", 0.3337, 0.6695, 0.6146], ["Si", 0.3309, 0.1772, 0.6153], ["Si", 0.5031, 0.5098, 0.6159], ["Si", 0.6685, 0.8353, 0.6149], ["Si", 0.4976, 0.007, 0.616], ["Si", 0.6721, 0.3409, 0.6157], ["Si", 0.8386, 0.6782, 0.6159], ["Si", 0.8302, 0.168, 0.6133], ["C", 0.1667, 0.6719, 0.6013], ["C", 0.3337, 0.0083, 0.6013], ["C", 0.1643, 0.1719, 0.6009], ["C", 0.3325, 0.5018, 0.6011], ["C", 0.5016, 0.8398, 0.602], ["C", 0.5027, 0.3398, 0.6025], ["C", 0.6697, 0.672, 0.6004], ["C", 0.8325, 0.0029, 0.6003], ["C", 0.6646, 0.1711, 0.601], ["C", 0.8351, 0.5078, 0.6014], ["C", 0.0018, 0.841, 0.6004], ["C", 0.9962, 0.3361, 0.6001], ["Si", 0.1664, 0.6674, 0.5586], ["Si", 0.3336, 0.0017, 0.5586], ["Si", 0.1662, 0.1674, 0.5585], ["Si", 0.3332, 0.5, 0.5588], ["Si", 0.5005, 0.8347, 0.5589], ["Si", 0.5006, 0.3345, 0.5591], ["Si", 0.6672, 0.6674, 0.5585], ["Si", 0.8332, 0.0001, 0.5581], ["Si", 0.6659, 0.1673, 0.5584], ["Si", 0.8333, 0.5013, 0.5587], ["Si", 0.9999, 0.8344, 0.5583], ["Si", 0.9994, 0.3338, 0.5581], ["C", 0.1667, 0.5, 0.5444], ["C", 0.3333, 0.8333, 0.5444], ["C", 0.1667, 1.0, 0.5444], ["C", 0.3333, 0.3333, 0.5444], ["C", 0.5, 0.6667, 0.5444], ["C", 0.5, 0.1667, 0.5444], ["C", 0.6667, 0.5, 0.5444], ["C", 0.8333, 0.8333, 0.5444], ["C", 0.6667, 1.0, 0.5444], ["C", 0.8333, 0.3333, 0.5444], ["C", 0.0, 0.6667, 0.5444], ["C", 0.0, 0.1667, 0.5444], ["Si", 0.1667, 0.5, 0.5019], ["Si", 0.3333, 0.8333, 0.5019], ["Si", 0.1667, 1.0, 0.5019], ["Si", 0.3333, 0.3333, 0.5019], ["Si", 0.5, 0.6667, 0.5019], ["Si", 0.5, 0.1667, 0.5019], ["Si", 0.6667, 0.5, 0.5019], ["Si", 0.8333, 0.8333, 0.5019], ["Si", 0.6667, 1.0, 0.5019], ["Si", 0.8333, 0.3333, 0.5019], ["Si", 0.0, 0.6667, 0.5019], ["Si", 0.0, 0.1667, 0.5019], ["C", 0.1667, 0.6667, 0.4878], ["C", 0.3333, 0.0, 0.4878], ["C", 0.1667, 0.1667, 0.4878], ["C", 0.3333, 0.5, 0.4878], ["C", 0.5, 0.8333, 0.4878], ["C", 0.5, 0.3333, 0.4878], ["C", 0.6667, 0.6667, 0.4878], ["C", 0.8333, 0.0, 0.4878], ["C", 0.6667, 0.1667, 0.4878], ["C", 0.8333, 0.5, 0.4878], ["C", 0.0, 0.8333, 0.4878], ["C", 0.0, 0.3333, 0.4878], ["Si", 0.1667, 0.6667, 0.4454], ["Si", 0.3333, 0.0, 0.4454], ["Si", 0.1667, 0.1667, 0.4454], ["Si", 0.3333, 0.5, 0.4454], ["Si", 0.5, 0.8333, 0.4454], ["Si", 0.5, 0.3333, 0.4454], ["Si", 0.6667, 0.6667, 0.4454], ["Si", 0.8333, 0.0, 0.4454], ["Si", 0.6667, 0.1667, 0.4454], ["Si", 0.8333, 0.5, 0.4454], ["Si", 0.0, 0.8333, 0.4454], ["Si", 0.0, 0.3333, 0.4454], ["C", 1.0, 0.5, 0.4314], ["C", 0.1667, 0.8333, 0.4314], ["C", 0.0, 0.0, 0.4314], ["C", 0.1667, 0.3333, 0.4314], ["C", 0.3333, 0.6667, 0.4314], ["C", 0.3333, 0.1667, 0.4314], ["C", 0.5, 0.5, 0.4314], ["C", 0.6667, 0.8333, 0.4314], ["C", 0.5, 1.0, 0.4314], ["C", 0.6667, 0.3333, 0.4314], ["C", 0.8333, 0.6667, 0.4314], ["C", 0.8333, 0.1667, 0.4314], ["Si", 1.0, 0.5, 0.3889], ["Si", 0.1667, 0.8333, 0.3889], ["Si", 0.0, 0.0, 0.3889], ["Si", 0.1667, 0.3333, 0.3889], ["Si", 0.3333, 0.6667, 0.3889], ["Si", 0.3333, 0.1667, 0.3889], ["Si", 0.5, 0.5, 0.3889], ["Si", 0.6667, 0.8333, 0.3889], ["Si", 0.5, 1.0, 0.3889], ["Si", 0.6667, 0.3333, 0.3889], ["Si", 0.8333, 0.6667, 0.3889], ["Si", 0.8333, 0.1667, 0.3889], ["C", 0.1667, 0.6667, 0.3748], ["C", 0.3333, 0.0, 0.3748], ["C", 0.1667, 0.1667, 0.3748], ["C", 0.3333, 0.5, 0.3748], ["C", 0.5, 0.8333, 0.3748], ["C", 0.5, 0.3333, 0.3748], ["C", 0.6667, 0.6667, 0.3748], ["C", 0.8333, 0.0, 0.3748], ["C", 0.6667, 0.1667, 0.3748], ["C", 0.8333, 0.5, 0.3748], ["C", 0.0, 0.8333, 0.3748], ["C", 0.0, 0.3333, 0.3748], ["H", 0.1667, 0.6667, 0.3508], ["H", 0.3333, 0.0, 0.3508], ["H", 0.1667, 0.1667, 0.3508], ["H", 0.3333, 0.5, 0.3508], ["H", 0.5, 0.8333, 0.3508], ["H", 0.5, 0.3333, 0.3508], ["H", 0.6667, 0.6667, 0.3508], ["H", 0.8333, 0.0, 0.3508], ["H", 0.6667, 0.1667, 0.3508], ["H", 0.8333, 0.5, 0.3508], ["H", 0.0, 0.8333, 0.3508], ["H", 0.0, 0.3333, 0.3508], ["Si", 0.9969, 0.4982, 0.9991], ["Si", 0.171, 0.8333, 0.0002], ["Si", 0.0057, 0.9992, 0.9992], ["Si", 0.1688, 0.3287, 0.0004], ["Si", 0.3309, 0.6629, 0.9997], ["Si", 0.3381, 0.1646, 0.002], ["Si", 0.5013, 0.5, 0.0003], ["Si", 0.6652, 0.8273, 0.9967], ["Si", 0.5067, 0.0022, 0.0001], ["Si", 0.6693, 0.3323, 0.0004], ["Si", 0.8333, 0.6654, 0.0013], ["Si", 0.8374, 0.1657, 0.9971], ["C", 0.1645, 0.6637, 0.0136], ["C", 0.3378, 0.9985, 0.0149], ["C", 0.1701, 0.1634, 0.0149], ["C", 0.3343, 0.4984, 0.014], ["C", 0.5014, 0.8317, 0.0126], ["C", 0.5033, 0.3335, 0.0145], ["C", 0.6673, 0.6664, 0.014], ["C", 0.8345, 0.9966, 0.0118], ["C", 0.6721, 0.1673, 0.0136], ["C", 0.8331, 0.4984, 0.0148], ["C", 0.0023, 0.8321, 0.0136], ["C", 0.0018, 0.3334, 0.013], ["Si", 0.1659, 0.6657, 0.0562], ["Si", 0.3341, 0.9996, 0.0569], ["Si", 0.1669, 0.1659, 0.0568], ["Si", 0.3334, 0.4997, 0.0564], ["Si", 0.5007, 0.8332, 0.0558], ["Si", 0.5008, 0.3336, 0.0568], ["Si", 0.6667, 0.6672, 0.0564], ["Si", 0.8332, 0.9993, 0.0552], ["Si", 0.668, 0.1669, 0.0562], ["Si", 0.8332, 0.4994, 0.0568], ["Si", 0.0004, 0.8335, 0.0563], ["Si", 1.0, 0.3334, 0.0558], ["C", 0.1667, 0.5, 0.0705], ["C", 0.3333, 0.8333, 0.0705], ["C", 0.1667, 1.0, 0.0705], ["C", 0.3333, 0.3333, 0.0705], ["C", 0.5, 0.6667, 0.0705], ["C", 0.5, 0.1667, 0.0705], ["C", 0.6667, 0.5, 0.0705], ["C", 0.8333, 0.8333, 0.0705], ["C", 0.6667, 1.0, 0.0705], ["C", 0.8333, 0.3333, 0.0705], ["C", 0.0, 0.6667, 0.0705], ["C", 0.0, 0.1667, 0.0705], ["Si", 0.1667, 0.5, 0.113], ["Si", 0.3333, 0.8333, 0.113], ["Si", 0.1667, 1.0, 0.113], ["Si", 0.3333, 0.3333, 0.113], ["Si", 0.5, 0.6667, 0.113], ["Si", 0.5, 0.1667, 0.113], ["Si", 0.6667, 0.5, 0.113], ["Si", 0.8333, 0.8333, 0.113], ["Si", 0.6667, 1.0, 0.113], ["Si", 0.8333, 0.3333, 0.113], ["Si", 0.0, 0.6667, 0.113], ["Si", 0.0, 0.1667, 0.113], ["C", 0.1667, 0.6667, 0.1271], ["C", 0.3333, 0.0, 0.1271], ["C", 0.1667, 0.1667, 0.1271], ["C", 0.3333, 0.5, 0.1271], ["C", 0.5, 0.8333, 0.1271], ["C", 0.5, 0.3333, 0.1271], ["C", 0.6667, 0.6667, 0.1271], ["C", 0.8333, 0.0, 0.1271], ["C", 0.6667, 0.1667, 0.1271], ["C", 0.8333, 0.5, 0.1271], ["C", 0.0, 0.8333, 0.1271], ["C", 0.0, 0.3333, 0.1271], ["Si", 0.1667, 0.6667, 0.1695], ["Si", 0.3333, 0.0, 0.1695], ["Si", 0.1667, 0.1667, 0.1695], ["Si", 0.3333, 0.5, 0.1695], ["Si", 0.5, 0.8333, 0.1695], ["Si", 0.5, 0.3333, 0.1695], ["Si", 0.6667, 0.6667, 0.1695], ["Si", 0.8333, 0.0, 0.1695], ["Si", 0.6667, 0.1667, 0.1695], ["Si", 0.8333, 0.5, 0.1695], ["Si", 0.0, 0.8333, 0.1695], ["Si", 0.0, 0.3333, 0.1695], ["C", 1.0, 0.5, 0.1835], ["C", 0.1667, 0.8333, 0.1835], ["C", 0.0, 0.0, 0.1835], ["C", 0.1667, 0.3333, 0.1835], ["C", 0.3333, 0.6667, 0.1835], ["C", 0.3333, 0.1667, 0.1835], ["C", 0.5, 0.5, 0.1835], ["C", 0.6667, 0.8333, 0.1835], ["C", 0.5, 1.0, 0.1835], ["C", 0.6667, 0.3333, 0.1835], ["C", 0.8333, 0.6667, 0.1835], ["C", 0.8333, 0.1667, 0.1835], ["Si", 1.0, 0.5, 0.226], ["Si", 0.1667, 0.8333, 0.226], ["Si", 0.0, 0.0, 0.226], ["Si", 0.1667, 0.3333, 0.226], ["Si", 0.3333, 0.6667, 0.226], ["Si", 0.3333, 0.1667, 0.226], ["Si", 0.5, 0.5, 0.226], ["Si", 0.6667, 0.8333, 0.226], ["Si", 0.5, 1.0, 0.226], ["Si", 0.6667, 0.3333, 0.226], ["Si", 0.8333, 0.6667, 0.226], ["Si", 0.8333, 0.1667, 0.226], ["C", 0.1667, 0.6667, 0.2401], ["C", 0.3333, 0.0, 0.2401], ["C", 0.1667, 0.1667, 0.2401], ["C", 0.3333, 0.5, 0.2401], ["C", 0.5, 0.8333, 0.2401], ["C", 0.5, 0.3333, 0.2401], ["C", 0.6667, 0.6667, 0.2401], ["C", 0.8333, 0.0, 0.2401], ["C", 0.6667, 0.1667, 0.2401], ["C", 0.8333, 0.5, 0.2401], ["C", 0.0, 0.8333, 0.2401], ["C", 0.0, 0.3333, 0.2401], ["H", 0.1667, 0.6667, 0.2641], ["H", 0.3333, 0.0, 0.2641], ["H", 0.1667, 0.1667, 0.2641], ["H", 0.3333, 0.5, 0.2641], ["H", 0.5, 0.8333, 0.2641], ["H", 0.5, 0.3333, 0.2641], ["H", 0.6667, 0.6667, 0.2641], ["H", 0.8333, 0.0, 0.2641], ["H", 0.6667, 0.1667, 0.2641], ["H", 0.8333, 0.5, 0.2641], ["H", 0.0, 0.8333, 0.2641], ["H", 0.0, 0.3333, 0.2641], ["Al", 0.847, 0.5328, 0.6741], ["O", 0.2986, 0.7762, 0.6998], ["Al", 0.6001, 0.7438, 0.9236], ["O", 0.4352, 0.3663, 0.7031], ["Al", 0.2512, 0.369, 0.7284], ["O", 0.3876, 0.3239, 0.8111], ["O", 0.849, 0.8983, 0.8087], ["O", 0.8409, 0.2787, 0.906], ["O", 0.5453, 0.1347, 0.9098], ["O", 0.4176, 0.6026, 0.9105], ["O", 0.64, 0.9207, 0.9065], ["O", 0.9822, 0.001, 0.6519], ["Al", 0.9439, 0.2614, 0.7675], ["O", 0.7045, 0.2439, 0.8443], ["O", 0.5167, 0.9286, 0.7473], ["Al", 0.8433, 0.6695, 0.8901], ["Al", 0.1754, 0.0275, 0.7328], ["Al", 0.7172, 0.7174, 0.793], ["O", 0.2395, 0.487, 0.7003], ["Al", 0.0264, 0.4261, 0.9001], ["O", 0.4928, 0.0252, 0.6536], ["O", 0.8715, 0.6487, 0.8527], ["O", 0.4266, 0.3277, 0.911], ["O", 0.7087, 0.7906, 0.756], ["O", 0.1172, 0.3896, 0.7522], ["Al", 0.4946, 0.3367, 0.9484], ["O", 0.8079, 0.1455, 0.6503], ["Al", 0.0657, 0.9637, 0.9269], ["O", 0.547, 0.617, 0.8054], ["O", 0.8018, 0.5184, 0.9128], ["O", 0.9965, 0.5386, 0.8133], ["N", 0.966, 0.5461, 0.7072], ["Al", 0.5829, 0.1057, 0.8199], ["Al", 0.1227, 0.7153, 0.7193], ["O", 0.3569, 0.8417, 0.9153], ["O", 0.1281, 0.6107, 0.9084], ["Al", 0.6017, 0.3885, 0.7169], ["N", 0.6814, 0.2623, 0.711], ["O", 0.9674, 0.5023, 0.9617], ["O", 0.8671, 0.9114, 0.701], ["Al", 0.0343, 0.9581, 0.7997], ["O", 0.685, 0.8334, 0.6522], ["O", 0.4852, 0.9792, 0.8564], ["O", 0.3158, 0.1981, 0.6516], ["Al", 0.3973, 0.1608, 0.8939], ["O", 0.8299, 0.0673, 0.8597], ["N", 0.114, 0.8749, 0.7071], ["Al", 0.6751, 0.09, 0.7317], ["O", 0.3325, 0.3455, 0.7609], ["O", 0.963, 0.2372, 0.8066], ["O", 0.711, 0.5496, 0.698], ["Al", 0.8246, 0.2355, 0.8669], ["O", 0.1619, 0.3039, 0.9648], ["Al", 0.4341, 0.2587, 0.7756], ["O", 0.649, 0.7998, 0.9604], ["O", 0.0227, 0.0082, 0.9625], ["Al", 0.7287, 0.4044, 0.7802], ["O", 0.3331, 0.6697, 0.6503], ["Al", 0.9903, 0.8635, 0.676], ["Al", 0.2937, 0.657, 0.9267], ["Al", 0.811, 0.9577, 0.8913], ["O", 0.1918, 0.8523, 0.9639], ["O", 0.0297, 0.9882, 0.7594], ["O", 0.9921, 0.4952, 0.6519], ["O", 0.7408, 0.7614, 0.8971], ["Al", 0.3685, 0.6619, 0.6873], ["Si", 0.8265, 0.5117, 0.9482], ["Al", 0.6559, 0.6589, 0.6758], ["O", 0.5006, 0.4879, 0.9637], ["O", 0.2063, 0.7333, 0.7572], ["O", 0.5184, 0.5339, 0.6517], ["O", 0.698, 0.3417, 0.6532], ["Al", 0.3842, 0.4833, 0.7917], ["O", 0.1861, 0.1798, 0.7103], ["Al", 0.3142, 0.4061, 0.8997], ["Si", 0.3284, 0.2139, 0.6874], ["Al", 0.511, 0.9637, 0.8939], ["O", 0.3642, 0.166, 0.9647], ["O", 0.6813, 0.0239, 0.6957], ["O", 0.1336, 0.1042, 0.8231], ["Al", 0.8074, 0.9968, 0.6731], ["O", 0.3746, 0.0972, 0.6977], ["O", 0.1364, 0.335, 0.6511], ["Al", 0.5387, 0.7631, 0.7417], ["O", 0.5954, 0.4045, 0.7557], ["Al", 0.3604, 0.9206, 0.7671], ["O", 0.2278, 0.5032, 0.8049], ["O", 0.8357, 0.0914, 0.7484], ["Al", 0.0567, 0.4194, 0.8237], ["N", 0.6738, 0.344, 0.9591], ["O", 0.9408, 0.2915, 0.7027], ["O", 0.6719, 0.0254, 0.8036], ["Al", 0.6661, 0.1657, 0.6732], ["O", 0.1678, 0.8652, 0.651], ["O", 0.3232, 0.0694, 0.7583], ["Al", 0.3464, 0.9924, 0.9457], ["O", 0.9737, 0.0557, 0.9115], ["O", 0.3873, 0.6166, 0.7582], ["Al", 0.3146, 0.9384, 0.8414], ["Al", 0.2099, 0.5712, 0.7686], ["O", 0.5386, 0.7054, 0.7032], ["O", 0.0579, 0.8137, 0.808], ["Al", 0.073, 0.4141, 0.6774], ["Al", 0.3004, 0.9247, 0.6803], ["O", 0.0001, 0.7939, 0.9091], ["Si", 0.8695, 0.3764, 0.7215], ["N", 0.8417, 0.1708, 0.9588], ["N", 0.2486, 0.012, 0.9131], ["O", 0.5143, 0.0241, 0.9629], ["Al", 0.7032, 0.1945, 0.9384], ["O", 0.0073, 0.3828, 0.8613], ["O", 0.5763, 0.2373, 0.7942], ["O", 0.8294, 0.6505, 0.9643], ["O", 0.3854, 0.9606, 0.8053], ["O", 0.3525, 0.1313, 0.8543], ["Al", 0.1703, 0.8057, 0.899], ["Al", 0.0134, 0.197, 0.9411], ["Si", 0.9422, 0.6527, 0.8204], ["O", 0.3187, 0.653, 0.9638], ["O", 0.1823, 0.8014, 0.8607], ["O", 0.2771, 0.3314, 0.8633], ["N", 0.8519, 0.6923, 0.6548], ["Al", 0.8266, 0.051, 0.8193], ["Al", 0.8641, 0.9434, 0.7402], ["O", 0.7998, 0.5955, 0.7955], ["Si", 0.2824, 0.226, 0.8383], ["O", 0.1362, 0.3576, 0.9132], ["N", 0.8516, 0.3604, 0.7598]]}, "structure_after_r2scan": {"lattice_angstrom": [[9.228, 5.328, 0.0], [-9.228, 5.328, 0.0], [0.0, 0.0, 44.567]], "sites_fractional": [["Si", 0.9995, 0.501, 0.6148], ["Si", 0.1658, 0.8395, 0.6142], ["Si", 0.9977, 0.0033, 0.6146], ["Si", 0.1609, 0.3348, 0.6152], ["Si", 0.3331, 0.6676, 0.6146], ["Si", 0.3301, 0.1744, 0.6152], ["Si", 0.5015, 0.5067, 0.6158], ["Si", 0.6667, 0.8326, 0.6147], ["Si", 0.4965, 0.0043, 0.6159], ["Si", 0.671, 0.3376, 0.6157], ["Si", 0.8367, 0.6746, 0.6159], ["Si", 0.8293, 0.1653, 0.6133], ["C", 0.1661, 0.6701, 0.6015], ["C", 0.3327, 0.0061, 0.6014], ["C", 0.1637, 0.1694, 0.6009], ["C", 0.3317, 0.5, 0.601], ["C", 0.5005, 0.8376, 0.602], ["C", 0.5018, 0.3373, 0.6025], ["C", 0.6682, 0.6694, 0.6004], ["C", 0.8316, 0.0007, 0.6003], ["C", 0.664, 0.1686, 0.6009], ["C", 0.8344, 0.5051, 0.6015], ["C", 0.0004, 0.8384, 0.6004], ["C", 0.9957, 0.334, 0.6002], ["Si", 0.1662, 0.667, 0.5587], ["Si", 0.3334, 0.0013, 0.5586], ["Si", 0.1659, 0.1669, 0.5585], ["Si", 0.333, 0.4996, 0.5588], ["Si", 0.5004, 0.8343, 0.5589], ["Si", 0.5005, 0.334, 0.5591], ["Si", 0.6671, 0.667, 0.5585], ["Si", 0.8331, 0.9997, 0.5581], ["Si", 0.6657, 0.1668, 0.5584], ["Si", 0.8334, 0.501, 0.5588], ["Si", 0.9997, 0.834, 0.5583], ["Si", 0.9992, 0.3334, 0.5582], ["C", 0.1667, 0.5, 0.5444], ["C", 0.3333, 0.8333, 0.5444], ["C", 0.1667, 1.0, 0.5444], ["C", 0.3333, 0.3333, 0.5444], ["C", 0.5, 0.6667, 0.5444], ["C", 0.5, 0.1667, 0.5444], ["C", 0.6667, 0.5, 0.5444], ["C", 0.8333, 0.8333, 0.5444], ["C", 0.6667, 1.0, 0.5444], ["C", 0.8333, 0.3333, 0.5444], ["C", 0.0, 0.6667, 0.5444], ["C", 0.0, 0.1667, 0.5444], ["Si", 0.1667, 0.5, 0.5019], ["Si", 0.3333, 0.8333, 0.5019], ["Si", 0.1667, 1.0, 0.5019], ["Si", 0.3333, 0.3333, 0.5019], ["Si", 0.5, 0.6667, 0.5019], ["Si", 0.5, 0.1667, 0.5019], ["Si", 0.6667, 0.5, 0.5019], ["Si", 0.8333, 0.8333, 0.5019], ["Si", 0.6667, 1.0, 0.5019], ["Si", 0.8333, 0.3333, 0.5019], ["Si", 0.0, 0.6667, 0.5019], ["Si", 0.0, 0.1667, 0.5019], ["C", 0.1667, 0.6667, 0.4878], ["C", 0.3333, 0.0, 0.4878], ["C", 0.1667, 0.1667, 0.4878], ["C", 0.3333, 0.5, 0.4878], ["C", 0.5, 0.8333, 0.4878], ["C", 0.5, 0.3333, 0.4878], ["C", 0.6667, 0.6667, 0.4878], ["C", 0.8333, 0.0, 0.4878], ["C", 0.6667, 0.1667, 0.4878], ["C", 0.8333, 0.5, 0.4878], ["C", 0.0, 0.8333, 0.4878], ["C", 0.0, 0.3333, 0.4878], ["Si", 0.1667, 0.6667, 0.4454], ["Si", 0.3333, 0.0, 0.4454], ["Si", 0.1667, 0.1667, 0.4454], ["Si", 0.3333, 0.5, 0.4454], ["Si", 0.5, 0.8333, 0.4454], ["Si", 0.5, 0.3333, 0.4454], ["Si", 0.6667, 0.6667, 0.4454], ["Si", 0.8333, 0.0, 0.4454], ["Si", 0.6667, 0.1667, 0.4454], ["Si", 0.8333, 0.5, 0.4454], ["Si", 0.0, 0.8333, 0.4454], ["Si", 0.0, 0.3333, 0.4454], ["C", 1.0, 0.5, 0.4314], ["C", 0.1667, 0.8333, 0.4314], ["C", 0.0, 0.0, 0.4314], ["C", 0.1667, 0.3333, 0.4314], ["C", 0.3333, 0.6667, 0.4314], ["C", 0.3333, 0.1667, 0.4314], ["C", 0.5, 0.5, 0.4314], ["C", 0.6667, 0.8333, 0.4314], ["C", 0.5, 1.0, 0.4314], ["C", 0.6667, 0.3333, 0.4314], ["C", 0.8333, 0.6667, 0.4314], ["C", 0.8333, 0.1667, 0.4314], ["Si", 1.0, 0.5, 0.3889], ["Si", 0.1667, 0.8333, 0.3889], ["Si", 0.0, 0.0, 0.3889], ["Si", 0.1667, 0.3333, 0.3889], ["Si", 0.3333, 0.6667, 0.3889], ["Si", 0.3333, 0.1667, 0.3889], ["Si", 0.5, 0.5, 0.3889], ["Si", 0.6667, 0.8333, 0.3889], ["Si", 0.5, 1.0, 0.3889], ["Si", 0.6667, 0.3333, 0.3889], ["Si", 0.8333, 0.6667, 0.3889], ["Si", 0.8333, 0.1667, 0.3889], ["C", 0.1667, 0.6667, 0.3748], ["C", 0.3333, 0.0, 0.3748], ["C", 0.1667, 0.1667, 0.3748], ["C", 0.3333, 0.5, 0.3748], ["C", 0.5, 0.8333, 0.3748], ["C", 0.5, 0.3333, 0.3748], ["C", 0.6667, 0.6667, 0.3748], ["C", 0.8333, 0.0, 0.3748], ["C", 0.6667, 0.1667, 0.3748], ["C", 0.8333, 0.5, 0.3748], ["C", 0.0, 0.8333, 0.3748], ["C", 0.0, 0.3333, 0.3748], ["H", 0.1667, 0.6667, 0.3508], ["H", 0.3333, 0.0, 0.3508], ["H", 0.1667, 0.1667, 0.3508], ["H", 0.3333, 0.5, 0.3508], ["H", 0.5, 0.8333, 0.3508], ["H", 0.5, 0.3333, 0.3508], ["H", 0.6667, 0.6667, 0.3508], ["H", 0.8333, 0.0, 0.3508], ["H", 0.6667, 0.1667, 0.3508], ["H", 0.8333, 0.5, 0.3508], ["H", 0.0, 0.8333, 0.3508], ["H", 0.0, 0.3333, 0.3508], ["Si", 0.996, 0.4967, 0.9995], ["Si", 0.1688, 0.8312, 0.0004], ["Si", 0.0043, 0.9977, 0.9994], ["Si", 0.1662, 0.3274, 0.0005], ["Si", 0.3299, 0.661, 0.9996], ["Si", 0.336, 0.1629, 0.0021], ["Si", 0.4997, 0.4979, 0.0002], ["Si", 0.664, 0.8249, 0.9969], ["Si", 0.504, 0.9992, 0.0002], ["Si", 0.6679, 0.3295, 0.0006], ["Si", 0.8316, 0.6629, 0.0013], ["Si", 0.8354, 0.1627, 0.9972], ["C", 0.164, 0.6624, 0.0136], ["C", 0.3358, 0.9968, 0.015], ["C", 0.1688, 0.1623, 0.0149], ["C", 0.3331, 0.4967, 0.0139], ["C", 0.5002, 0.8298, 0.0126], ["C", 0.5018, 0.3316, 0.0145], ["C", 0.666, 0.6641, 0.014], ["C", 0.8335, 0.9946, 0.0119], ["C", 0.67, 0.1646, 0.0136], ["C", 0.8318, 0.4966, 0.0149], ["C", 0.0004, 0.8302, 0.0135], ["C", 0.9997, 0.3316, 0.0133], ["Si", 0.1658, 0.6654, 0.0562], ["Si", 0.3338, 0.9993, 0.0569], ["Si", 0.1668, 0.1657, 0.0568], ["Si", 0.3332, 0.4994, 0.0563], ["Si", 0.5004, 0.8328, 0.0557], ["Si", 0.5006, 0.3333, 0.0568], ["Si", 0.6664, 0.6667, 0.0563], ["Si", 0.833, 0.9987, 0.0553], ["Si", 0.6678, 0.1665, 0.0562], ["Si", 0.8328, 0.499, 0.0569], ["Si", 0.9999, 0.833, 0.0563], ["Si", 0.9996, 0.3332, 0.0559], ["C", 0.1667, 0.5, 0.0705], ["C", 0.3333, 0.8333, 0.0705], ["C", 0.1667, 1.0, 0.0705], ["C", 0.3333, 0.3333, 0.0705], ["C", 0.5, 0.6667, 0.0705], ["C", 0.5, 0.1667, 0.0705], ["C", 0.6667, 0.5, 0.0705], ["C", 0.8333, 0.8333, 0.0705], ["C", 0.6667, 1.0, 0.0705], ["C", 0.8333, 0.3333, 0.0705], ["C", 0.0, 0.6667, 0.0705], ["C", 0.0, 0.1667, 0.0705], ["Si", 0.1667, 0.5, 0.113], ["Si", 0.3333, 0.8333, 0.113], ["Si", 0.1667, 1.0, 0.113], ["Si", 0.3333, 0.3333, 0.113], ["Si", 0.5, 0.6667, 0.113], ["Si", 0.5, 0.1667, 0.113], ["Si", 0.6667, 0.5, 0.113], ["Si", 0.8333, 0.8333, 0.113], ["Si", 0.6667, 1.0, 0.113], ["Si", 0.8333, 0.3333, 0.113], ["Si", 0.0, 0.6667, 0.113], ["Si", 0.0, 0.1667, 0.113], ["C", 0.1667, 0.6667, 0.1271], ["C", 0.3333, 0.0, 0.1271], ["C", 0.1667, 0.1667, 0.1271], ["C", 0.3333, 0.5, 0.1271], ["C", 0.5, 0.8333, 0.1271], ["C", 0.5, 0.3333, 0.1271], ["C", 0.6667, 0.6667, 0.1271], ["C", 0.8333, 0.0, 0.1271], ["C", 0.6667, 0.1667, 0.1271], ["C", 0.8333, 0.5, 0.1271], ["C", 0.0, 0.8333, 0.1271], ["C", 0.0, 0.3333, 0.1271], ["Si", 0.1667, 0.6667, 0.1695], ["Si", 0.3333, 0.0, 0.1695], ["Si", 0.1667, 0.1667, 0.1695], ["Si", 0.3333, 0.5, 0.1695], ["Si", 0.5, 0.8333, 0.1695], ["Si", 0.5, 0.3333, 0.1695], ["Si", 0.6667, 0.6667, 0.1695], ["Si", 0.8333, 0.0, 0.1695], ["Si", 0.6667, 0.1667, 0.1695], ["Si", 0.8333, 0.5, 0.1695], ["Si", 0.0, 0.8333, 0.1695], ["Si", 0.0, 0.3333, 0.1695], ["C", 1.0, 0.5, 0.1835], ["C", 0.1667, 0.8333, 0.1835], ["C", 0.0, 0.0, 0.1835], ["C", 0.1667, 0.3333, 0.1835], ["C", 0.3333, 0.6667, 0.1835], ["C", 0.3333, 0.1667, 0.1835], ["C", 0.5, 0.5, 0.1835], ["C", 0.6667, 0.8333, 0.1835], ["C", 0.5, 1.0, 0.1835], ["C", 0.6667, 0.3333, 0.1835], ["C", 0.8333, 0.6667, 0.1835], ["C", 0.8333, 0.1667, 0.1835], ["Si", 1.0, 0.5, 0.226], ["Si", 0.1667, 0.8333, 0.226], ["Si", 0.0, 0.0, 0.226], ["Si", 0.1667, 0.3333, 0.226], ["Si", 0.3333, 0.6667, 0.226], ["Si", 0.3333, 0.1667, 0.226], ["Si", 0.5, 0.5, 0.226], ["Si", 0.6667, 0.8333, 0.226], ["Si", 0.5, 1.0, 0.226], ["Si", 0.6667, 0.3333, 0.226], ["Si", 0.8333, 0.6667, 0.226], ["Si", 0.8333, 0.1667, 0.226], ["C", 0.1667, 0.6667, 0.2401], ["C", 0.3333, 0.0, 0.2401], ["C", 0.1667, 0.1667, 0.2401], ["C", 0.3333, 0.5, 0.2401], ["C", 0.5, 0.8333, 0.2401], ["C", 0.5, 0.3333, 0.2401], ["C", 0.6667, 0.6667, 0.2401], ["C", 0.8333, 0.0, 0.2401], ["C", 0.6667, 0.1667, 0.2401], ["C", 0.8333, 0.5, 0.2401], ["C", 0.0, 0.8333, 0.2401], ["C", 0.0, 0.3333, 0.2401], ["H", 0.1667, 0.6667, 0.2641], ["H", 0.3333, 0.0, 0.2641], ["H", 0.1667, 0.1667, 0.2641], ["H", 0.3333, 0.5, 0.2641], ["H", 0.5, 0.8333, 0.2641], ["H", 0.5, 0.3333, 0.2641], ["H", 0.6667, 0.6667, 0.2641], ["H", 0.8333, 0.0, 0.2641], ["H", 0.6667, 0.1667, 0.2641], ["H", 0.8333, 0.5, 0.2641], ["H", 0.0, 0.8333, 0.2641], ["H", 0.0, 0.3333, 0.2641], ["Al", 0.8413, 0.5254, 0.6742], ["O", 0.2924, 0.7675, 0.6998], ["Al", 0.5976, 0.7331, 0.9242], ["O", 0.4261, 0.3573, 0.7039], ["Al", 0.2524, 0.3617, 0.7281], ["O", 0.3857, 0.3119, 0.8111], ["O", 0.8445, 0.8842, 0.8085], ["O", 0.8385, 0.2688, 0.9054], ["O", 0.5437, 0.1248, 0.9098], ["O", 0.4149, 0.5915, 0.9107], ["O", 0.6355, 0.9076, 0.9064], ["O", 0.9785, 0.9951, 0.6521], ["Al", 0.9411, 0.2481, 0.7667], ["O", 0.7052, 0.2312, 0.843], ["O", 0.5118, 0.9168, 0.7473], ["Al", 0.841, 0.6594, 0.8901], ["Al", 0.1708, 0.0184, 0.7329], ["Al", 0.7124, 0.7037, 0.7929], ["O", 0.2361, 0.4799, 0.7001], ["Al", 0.0264, 0.4113, 0.8995], ["O", 0.4916, 0.0216, 0.6534], ["O", 0.8664, 0.6374, 0.8525], ["O", 0.4278, 0.32, 0.9109], ["O", 0.7044, 0.7774, 0.7559], ["O", 0.114, 0.3771, 0.7515], ["Al", 0.4945, 0.3333, 0.9484], ["O", 0.8055, 0.1395, 0.6503], ["Al", 0.0627, 0.9537, 0.927], ["O", 0.5416, 0.6053, 0.8051], ["O", 0.7976, 0.5098, 0.9131], ["O", 0.9892, 0.523, 0.8139], ["N", 0.956, 0.5394, 0.708], ["Al", 0.5786, 0.0908, 0.8198], ["Al", 0.1164, 0.7054, 0.7195], ["O", 0.3514, 0.8299, 0.9149], ["O", 0.1246, 0.596, 0.9081], ["Al", 0.5954, 0.3786, 0.7168], ["N", 0.6765, 0.2531, 0.7109], ["O", 0.9658, 0.4999, 0.9622], ["O", 0.8616, 0.9007, 0.7009], ["Al", 0.0302, 0.9445, 0.7996], ["O", 0.6822, 0.8278, 0.6521], ["O", 0.4825, 0.9677, 0.8567], ["O", 0.3147, 0.1932, 0.6517], ["Al", 0.3968, 0.1526, 0.8939], ["O", 0.8245, 0.0527, 0.8594], ["N", 0.1096, 0.8659, 0.707], ["Al", 0.6698, 0.0798, 0.7315], ["O", 0.3277, 0.3321, 0.761], ["O", 0.9569, 0.2212, 0.8058], ["O", 0.7019, 0.5391, 0.6977], ["Al", 0.8222, 0.2227, 0.8665], ["O", 0.1551, 0.3019, 0.965], ["Al", 0.4296, 0.2457, 0.7756], ["O", 0.6486, 0.7965, 0.9606], ["O", 0.0225, 0.0098, 0.9623], ["Al", 0.7231, 0.3881, 0.7802], ["O", 0.3332, 0.6671, 0.6503], ["Al", 0.9864, 0.8561, 0.6757], ["Al", 0.2904, 0.646, 0.9265], ["Al", 0.8057, 0.9442, 0.8911], ["O", 0.1864, 0.8504, 0.9641], ["O", 0.0244, 0.9768, 0.7594], ["O", 0.9926, 0.491, 0.6523], ["O", 0.7374, 0.7492, 0.8976], ["Al", 0.3649, 0.6554, 0.6872], ["Si", 0.8246, 0.5064, 0.9485], ["Al", 0.6532, 0.6531, 0.6754], ["O", 0.5, 0.4842, 0.9635], ["O", 0.2023, 0.7203, 0.7572], ["O", 0.5154, 0.5281, 0.6517], ["O", 0.6982, 0.3374, 0.6531], ["Al", 0.3795, 0.4697, 0.7916], ["O", 0.179, 0.1693, 0.7101], ["Al", 0.3134, 0.3954, 0.8994], ["Si", 0.3215, 0.2051, 0.6874], ["Al", 0.5072, 0.9519, 0.8942], ["O", 0.3621, 0.1639, 0.9647], ["O", 0.6783, 0.0166, 0.6955], ["O", 0.1331, 0.0898, 0.823], ["Al", 0.8046, 0.9898, 0.673], ["O", 0.3684, 0.0893, 0.6979], ["O", 0.1354, 0.3279, 0.6509], ["Al", 0.5345, 0.7514, 0.7418], ["O", 0.5907, 0.3906, 0.7556], ["Al", 0.3553, 0.9078, 0.7673], ["O", 0.2221, 0.4887, 0.8044], ["O", 0.8301, 0.0784, 0.7479], ["Al", 0.0508, 0.4036, 0.8232], ["N", 0.6725, 0.3392, 0.9594], ["O", 0.9374, 0.2865, 0.7023], ["O", 0.663, 0.0058, 0.8035], ["Al", 0.6633, 0.1581, 0.673], ["O", 0.1638, 0.8609, 0.651], ["O", 0.3174, 0.0561, 0.7584], ["Al", 0.342, 0.9888, 0.9463], ["O", 0.9671, 0.0416, 0.9114], ["O", 0.3829, 0.6022, 0.7576], ["Al", 0.3121, 0.9268, 0.8417], ["Al", 0.2057, 0.5574, 0.7681], ["O", 0.5348, 0.6979, 0.7032], ["O", 0.0504, 0.7974, 0.807], ["Al", 0.0711, 0.4048, 0.677], ["Al", 0.2914, 0.9156, 0.681], ["O", 0.9984, 0.7834, 0.9092], ["Si", 0.8642, 0.368, 0.7214], ["N", 0.8375, 0.1631, 0.9588], ["N", 0.2464, 0.0047, 0.9131], ["O", 0.5086, 0.019, 0.963], ["Al", 0.7024, 0.1896, 0.9381], ["O", 0.0059, 0.3665, 0.8608], ["O", 0.5703, 0.2214, 0.7941], ["O", 0.8266, 0.6455, 0.9643], ["O", 0.3796, 0.9471, 0.8055], ["O", 0.3526, 0.1209, 0.8543], ["Al", 0.1686, 0.7957, 0.8992], ["Al", 0.0085, 0.181, 0.9421], ["Si", 0.9357, 0.638, 0.8202], ["O", 0.3176, 0.6505, 0.9637], ["O", 0.1778, 0.7916, 0.8609], ["O", 0.2771, 0.3198, 0.8632], ["N", 0.8472, 0.6856, 0.6549], ["Al", 0.8196, 0.0357, 0.8189], ["Al", 0.8588, 0.9309, 0.74], ["O", 0.7925, 0.5798, 0.7955], ["Si", 0.2813, 0.2135, 0.8382], ["O", 0.1349, 0.3416, 0.9125], ["N", 0.8464, 0.3456, 0.7596]]}, "definitions": "The barrier for holes is the channel's valence edge less the insulator's, and that for electrons is the insulator's conduction edge less the channel's. By our own rule, the glass's valence edge passes over one filled level for every 20 anions, which in oxides usually puts it 0.2 to 0.7 eV under the highest, and with nitrogen can put it further. Its conduction edge passes over up to as many empty levels that are spread over fewer than ten atoms.", "notes_on_the_results": {"known_limit": "Against 12 measured cases on GaN and SiC, ten of this method's conduction edges were within about 0.8 eV, as often high as low. MgO's was about 3 eV too low, and that of an oxide of Al and Ti 1.5 eV too high. So a change in the barrier for electrons between insulators was no better than predicting none. "}, "run_times": ["r²SCAN and HSE06 on the channel's crystal (8 atoms): 8 s on 16 vCPUs (Intel Xeon).", "melt, quench and vibrations of the glass with PET-MAD, 6 runs (124 atoms): 2,139 to 3,249 s each on 4 vCPUs (AMD EPYC).", "r²SCAN relaxation of the glass in the DFT code, 6 runs (124 atoms): 115 to 525 s each on 16 vCPUs (AMD EPYC, Intel Xeon).", "levels of the glass in the DFT code, once with HSE06 and twice with dielectric-dependent PBE0, 6 runs (124 atoms): 134 to 297 s each on 16 vCPUs (AMD EPYC).", "melt and quench of the insulator on the channel with PET-MAD, 10 runs (296 atoms): 666 to 1,850 s each on 16 vCPUs (AMD EPYC, Intel Xeon).", "r²SCAN relaxation of the stack in the DFT code, 10 runs (392 atoms): 153 to 398 s each on 16 vCPUs (AMD EPYC, Intel Xeon)."]}